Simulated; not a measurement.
{"formula": "Sr2Pd9Al16", "space_group": "Immm", "property": "relaxed structure and formation energy", "method": {"name": "r²SCAN", "program": "dft", "known_error": "On alloys and other crystals with few anions or none in our tests, it missed measured formation enthalpies by 0.05 eV per atom and volumes by 1.5% on average. Its competing phases and elements may have used any of our builds. Put on one zero, their energies agreed within 0.13 meV per atom in nine of ten, but about one magnetic run in fifty ended in another state."}, "notes": ["A learned potential took the relaxation's first steps, and DFT finished it. No distortion of lower symmetry was looked for, except any that an order of spins or orbitals brings, so the crystal may be unstable against one.", "The hull is built from a list of measured and predicted phases of these elements, in the same method. Most of those were relaxed by a learned potential and then loosely by DFT, which in a few left the potential's cell as it was.", "In our tests the cohesive energies of 22 transition metals missed by 0.4 eV per atom on average, and a compound carries its elements' errors in proportion.", "The states at the Fermi level are averaged over about 0.1 eV.", "A label such as Pd1 counts that element's sites, in the structure's order.", "The formation energy is relative to fcc Sr (ferromagnetic in r²SCAN, unlike the real metal; the moments lower that metal by about 8 meV per Sr atom), fcc Pd (ferromagnetic in r²SCAN, unlike the real metal; the moments lower that metal by about 10 meV per Pd atom) and fcc Al.", "Our list of phases has no other structure of this formula, so none was compared."], "structure": {"cell": {"a": 4.207, "b": 11.772, "c": 18.516}, "sites": [["Sr", "4i", 0, 0, 0.2304], ["Pd", "2a", 0, 0, 0], ["Pd", "4h", 0, 0.2647, 0.5], ["Pd", "4j", 0.5, 0, 0.3796], ["Pd", "8l", 0, 0.3123, 0.3417], ["Al", "4g", 0, 0.3821, 0], ["Al", "4j", 0.5, 0, 0.0833], ["Al", "8l", 0, 0.1197, 0.3959], ["Al", "8l", 0, 0.1722, 0.0804], ["Al", "8l", 0, 0.3029, 0.204]], "relaxed_in": "r²SCAN", "before_relaxation": {"source": "a guess, made by putting other elements into another crystal's structure, and relaxing or resizing it with learned potentials", "space_group": "Immm", "cell": {"a": 4.213, "b": 11.897, "c": 18.384}, "sites": [["Sr", "4i", 0, 0, 0.2276], ["Pd", "2a", 0, 0, 0], ["Pd", "4h", 0, 0.2559, 0.5], ["Pd", "4j", 0.5, 0, 0.3796], ["Pd", "8l", 0, 0.3116, 0.3424], ["Al", "4g", 0, 0.3838, 0], ["Al", "4j", 0.5, 0, 0.0825], ["Al", "8l", 0, 0.1182, 0.3949], ["Al", "8l", 0, 0.1732, 0.0789], ["Al", "8l", 0, 0.3048, 0.2035]]}}, "values": {"formation_energy_eV_per_atom": -0.74, "energy_above_hull_meV_per_atom": 3, "cohesive_energy_eV_per_atom": 4.37, "band_gap_eV": 0.0, "states_at_fermi_level_per_eV_per_atom": 0.3, "unenhanced_sommerfeld_coefficient_mJ_per_K2_per_mol_of_atoms": 0.7, "density_g_per_cm3": 5.67, "volume_Å3_per_atom": 16.98, "magnetic_order": "none", "dimensions_of_bonding": 3, "is_polar": false, "nearest_neighbours_Å": {"Pd–Al": 2.48, "Sr–Pd": 3.33}, "neighbours": {"Sr": "6 Pd (4 at 3.33 and 2 at 3.47 Å) and 12 Al at 3.36 to 3.60 Å", "Pd1": "8 Al (4 at 2.52 and 4 at 2.61 Å) [cube]", "Pd2": "10 Al (8 at 2.57 to 2.72 and 2 at 3.17 Å) and 2 Pd at 2.98 Å", "Pd3": "8 Al (4 at 2.55, 2 at 2.63 and 2 at 2.79 Å) and 2 Sr at 3.47 Å", "Pd4": "7 Al at 2.48 to 2.64 Å, 1 Pd at 2.98 Å and 2 Sr at 3.33 Å", "Al1": "4 Pd (2 at 2.63 and 2 at 2.72 Å) and 7 Al (1 at 2.78, 4 at 2.85 and 2 at 2.88 Å)", "Al2": "6 Pd (4 at 2.61 and 2 at 3.17 Å), 5 Al (4 at 2.92 and 1 at 3.09 Å) and 2 Sr at 3.44 Å", "Al3": "4 Pd (1 at 2.48, 2 at 2.55 and 1 at 2.57 Å), 7 Al at 2.82 to 3.26 Å and 1 Sr at 3.37 Å", "Al4": "5 Pd (1 at 2.52, 2 at 2.56 and 2 at 2.68 Å), 7 Al at 2.76 to 3.26 Å and 1 Sr at 3.44 Å", "Al5": "4 Pd (1 at 2.55, 2 at 2.64 and 1 at 2.79 Å), 5 Al (1 at 2.76, 2 at 2.95 and 2 at 2.98 Å) and 3 Sr (2 at 3.36 and 1 at 3.60 Å)"}, "lowest_mixture_of_other_formulas": [{"formula": "SrPd2Al5", "space_group": "Immm", "share_of_atoms": 0.593, "formation_energy_eV_per_atom": -0.655, "structure_is_from": "OQMD"}, {"formula": "PdAl", "space_group": "P2_13", "share_of_atoms": 0.222, "formation_energy_eV_per_atom": -0.926, "structure_is_from": "the Materials Project"}, {"formula": "Pd2Al3", "space_group": "P-3m1", "share_of_atoms": 0.185, "formation_energy_eV_per_atom": -0.804, "structure_is_from": "the Materials Project"}], "energy_above_that_mixture_meV_per_atom": 3}, "notes_on_the_results": {"notes": ["No lower state came from starting with parallel spins."]}, "run_times": {"relaxation_and_ground_state": ["The learned potential PET-MAD, first guess at the structure, which DFT may not use (27 atoms): 13 s on 4 vCPUs (Intel Xeon).", "r²SCAN single point (27 atoms, 24 k-points, spin-polarised): 26 s on 4 vCPUs (AMD EPYC).", "r²SCAN single point, 4 runs (27 atoms): from 7 s (81 k-points, light settings) to 18 s (81 k-points, spin-polarised, light settings) on 16 vCPUs (AMD EPYC), summing to 54 s.", "r²SCAN relaxation, 2 runs (27 atoms): 22 s (80 k-points, 6 steps) and 29 s (216 k-points, 4 steps) on 16 vCPUs (AMD EPYC).", "r²SCAN single point with band energies (27 atoms, 144 k-points, bands at 117 k-points): 22 s on 16 vCPUs (AMD EPYC).", "Together these used 36 vCPU-minutes."]}}